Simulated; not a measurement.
{"formula": "CaAu4Cd2", "space_group": "I4/mmm", "property": "relaxed structure and formation energy", "method": {"name": "r²SCAN", "program": "dft", "known_error": "On alloys and other crystals with few anions or none in our tests, it missed measured formation enthalpies by 0.05 eV per atom and volumes by 1.5% on average. Its competing phases and elements may have used one too. Put on one zero, their energies agreed within 0.13 meV per atom in nine of ten, but about one magnetic run in fifty ended in another state."}, "notes": ["A learned potential took the relaxation's first steps, and DFT finished it. No distortion of lower symmetry was looked for, except any that an order of spins or orbitals brings, so the crystal may be unstable against one.", "The values with spin–orbit coupling rest on a further run, with no atom moved. All the others leave it out.", "The hull is built from a list of measured and predicted phases of these elements, in the same method. Most of those were relaxed by a learned potential and then loosely by DFT, which in a few left the potential's cell as it was.", "In our tests the cohesive energies of 22 transition metals missed by 0.4 eV per atom on average, and a compound carries its elements' errors in proportion.", "The states at the Fermi level are averaged over about 0.1 eV.", "The formation energy is relative to fcc Ca, fcc Au and hcp Cd.", "Our list of phases has no other structure of this formula, so none was compared."], "structure": {"cell": {"a": 7.153, "c": 5.556}, "sites": [["Ca", "2a", 0, 0, 0], ["Au", "8h", 0.3032, 0.3032, 0], ["Cd", "4d", 0, 0.5, 0.25]], "relaxed_in": "r²SCAN", "before_relaxation": {"source": "a calculated one from the Materials Project", "space_group": "I4/mmm", "cell": {"a": 7.172, "c": 5.552}, "sites": [["Ca", "2a", 0, 0, 0], ["Au", "8h", 0.3037, 0.3037, 0], ["Cd", "4d", 0, 0.5, 0.25]]}}, "values": {"formation_energy_eV_per_atom": -0.492, "energy_above_hull_meV_per_atom": 0, "cohesive_energy_eV_per_atom": 3.05, "band_gap_eV": 0.0, "states_at_fermi_level_per_eV_per_atom": 0.27, "unenhanced_sommerfeld_coefficient_mJ_per_K2_per_mol_of_atoms": 0.63, "density_g_per_cm3": 12.3, "volume_Å3_per_atom": 20.3, "magnetic_order": "none", "formation_energy_with_spin_orbit_eV_per_atom": -0.49, "band_gap_with_spin_orbit_eV": 0.0, "states_at_fermi_level_with_spin_orbit_per_eV_per_atom": 0.28, "dimensions_of_bonding": 3, "is_polar": false, "nearest_neighbours_Å": {"Cd–Cd": 2.78, "Au–Au": 2.82, "Ca–Au": 3.07}, "neighbours": {"Ca": "12 Au (4 at 3.07 and 8 at 3.42 Å)", "Au": "4 Au (2 at 2.82 and 2 at 2.98 Å), 4 Cd at 2.93 Å and 3 Ca (1 at 3.07 and 2 at 3.42 Å)", "Cd": "2 Cd at 2.78 Å and 8 Au at 2.93 Å"}, "shortest_distances_of_other_pairs_Å": {"Ca–Cd": 3.84}, "lowest_mixture_of_other_formulas": [{"formula": "Ca2Au9Cd3", "space_group": "C222", "share_of_atoms": 0.444, "formation_energy_eV_per_atom": -0.47, "structure_is_by_analogy": true}, {"formula": "Ca4Au10Cd3", "space_group": "Cmce", "share_of_atoms": 0.337, "formation_energy_eV_per_atom": -0.637, "structure_is_by_analogy": true}, {"formula": "Au2Cd3", "space_group": "P-3m1", "share_of_atoms": 0.218, "formation_energy_eV_per_atom": -0.216, "structure_is_from": "Alexandria"}], "energy_above_that_mixture_meV_per_atom": -21}, "notes_on_the_results": {"notes": ["The relaxed crystal is itself among the listed phases, one from the Materials Project, and the Materials Project or the COD lists a sample in its space group.", "No lower state came from starting with parallel spins.", "Its electrons could fill whole bands, but these overlap the next by at least 1.75 eV."]}, "run_times": {"relaxation_and_ground_state": ["r²SCAN single point, 5 runs (7 atoms): from 8 s (256 k-points, light settings) to 14 s (9×9×9 k-mesh) on 4 vCPUs (AMD EPYC), summing to 54 s.", "r²SCAN relaxation (7 atoms, 256 k-points, 4 steps): 15 s on 4 vCPUs (AMD EPYC).", "r²SCAN relaxation (7 atoms, 9×9×9 k-mesh, 4 steps): 8 s on 16 vCPUs (AMD EPYC).", "r²SCAN single point with band energies (7 atoms, 7×7×7 k-mesh, bands at 150 k-points): 18 s on 4 vCPUs (AMD EPYC).", "r²SCAN single point with density of states (7 atoms, 6×6×6 k-mesh, 12×12×12 k-mesh for the density of states): 20 s on 4 vCPUs (AMD EPYC).", "r²SCAN+SOC single point with density of states (7 atoms, 6×6×6 k-mesh, 12×12×12 k-mesh for the density of states): 24 s on 16 vCPUs (AMD EPYC).", "Together these used 16 vCPU-minutes."]}}